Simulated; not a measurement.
{"series": "Interstitial Cu at the dislocations of CdTe", "what_changes": "the dislocation", "about": "These values are gathered from the members' own records, and the series may have further members that aren't given here. A pair of members is compared in the methods that have both. The methods disagree on it if two put it in opposite orders, each by more than any stated margin, and it's otherwise too close to tell if one is within that margin. Signs are counted likewise. A percentage is null where the mean size is within the margin. Agreement between methods doesn't show that they're right.", "quantities": [{"quantity": "the binding energy at the best place found, with the Fermi level at mid-gap unless a note says otherwise, in eV (positive for attraction)", "methods_and_checks": ["Plane-wave PAW DFT, on periodic arrays of dislocations 1 to 4 nm apart. r²SCAN relaxed the structures, and the other methods are single points. This kind of calculation missed its small check against measurements. In Si, r²SCAN binds neutral O 44% and neutral B 90% more strongly than measured, and neutral Au 53% more weakly, though measurements average over sites. A weaker check of sites, mostly against images of nitride alloys, passed with 9 of 10: in eight cases in GaN, AlN and diamond (four from one experiment) r²SCAN puts the solute on the observed side of the core, as its size alone would, and in GaN it picks the dislocation that gathers more Al, but not the one that gathers more Mg. Binding energies in other hosts, and the charge levels, are unchecked."], "members": [{"member": "30° Shockley partial (Cd core)", "note": "Its charge is +1 at the core and +1 in the perfect crystal. Its record lists doubts.", "r²SCAN": 0.09, "HSE06": 0.07, "dielectric-dependent r²SCAN hybrid": 0.08}, {"member": "30° Shockley partial (Te core)", "note": "Its charge is +1 at the core and +1 in the perfect crystal. Its Fermi level is 57% of the way up the gap. Its record lists doubts.", "r²SCAN": 1.2, "HSE06": 1.23, "dielectric-dependent r²SCAN hybrid": 1.25}, {"member": "Frank partial of interstitial type (Cd core)", "note": "Its charge is +1 at the core and +1 in the perfect crystal. Its Fermi level is 65% of the way up the gap. Its record lists doubts.", "r²SCAN": 0.72, "HSE06": 0.58, "dielectric-dependent r²SCAN hybrid": 0.64}, {"member": "Frank partial of interstitial type (Te core)", "note": "Its charge is +1 at the core and +1 in the perfect crystal. Its record lists doubts.", "r²SCAN": 1.04, "HSE06": 1.08, "dielectric-dependent r²SCAN hybrid": 1.08}, {"member": "perfect screw dislocation (shuffle set)", "note": "Its charge is +1 at the core and +1 in the perfect crystal. Its record lists doubts.", "r²SCAN": 0.53, "HSE06": 0.73, "dielectric-dependent r²SCAN hybrid": 0.69}], "agreement": {"margin": 0.03, "all methods": {"on_each_member's_sign": {"agree": 5, "disagree": 0}, "on_each_pair's_order": {"agree": 9, "disagree": 1}}, "HSE06 against r²SCAN": {"on_each_member's_sign": {"agree": 5, "disagree": 0}, "on_each_pair's_order": {"agree": 9, "disagree": 1}, "mean_difference": 0.022, "mean_absolute_difference_as_percent_of_the_mean_size": 12.0, "mean_absolute_difference_in_changes_between_members_as_percent_of_their_mean_size": 27.1}, "dielectric-dependent r²SCAN hybrid against r²SCAN": {"on_each_member's_sign": {"agree": 5, "disagree": 0}, "on_each_pair's_order": {"agree": 9, "disagree": 1}, "mean_difference": 0.032, "mean_absolute_difference_as_percent_of_the_mean_size": 9.5, "mean_absolute_difference_in_changes_between_members_as_percent_of_their_mean_size": 19.8}}}]}